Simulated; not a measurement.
{"formula": "Ba3ScRhO6", "space_group": "R-3c", "property": "spin–orbit splittings at the band edges", "method": {"name": "r²SCAN with spin–orbit coupling", "program": "dft", "known_error": "In our tests on 11 semiconductors with no atom heavier than tellurium, r²SCAN's split-off energies were typically 5% under the measured ones (in Carrier and Wei, arXiv:cond-mat/0403409), while its gaps are usually too narrow, and its spin splittings have had only one test against measurement (Sakano et al., arXiv:1205.3005)."}, "notes": ["The bands, and so the gap, were made self-consistent with spin–orbit coupling, with no atom moved.", "The crystal has an inversion, which with time reversal keeps every level twofold, so no band's spins are split.", "Coordinates of k are in the reciprocal axes of the conventional cell.", "The remaining notes are on the crystal's structure and ground state.", "In our tests on compounds of Rh, Ir, Pd, Pt or Au with oxygen or a halogen, the gap in r²SCAN was typically 30 to 50% narrower than HSE06's, which may itself be too wide."], "caution": "Some of these results are doubtful; see the notes after them.", "structure": {"cell": {"a": 10.203, "c": 11.256}, "sites": [["Ba", "18e", 0.3681, 0, 0.25], ["Sc", "6a", 0, 0, 0.25], ["Rh", "6b", 0, 0, 0], ["O", "36f", 0.0186, 0.1636, 0.3798]], "relaxed_in": "r²SCAN", "starting_structure": "a guess, made by putting other elements into another crystal's structure, and relaxing or resizing it with learned potentials"}, "values": {"r²SCAN_gap_without_the_coupling_eV": 2.65, "r²SCAN_gap_with_the_coupling_eV": 2.65, "valence_top_at": "Γ", "conduction_bottom_at": "near k = (0.42, 0, 0.17)", "valence_spin_splitting_meV": 0, "valence_spin_splitting_coefficient_α_eV_Å": 0, "conduction_spin_splitting_meV": 0, "conduction_spin_splitting_coefficient_α_eV_Å": 0}, "ground_state": {"method": "r²SCAN", "program": "dft", "energy_above_hull_meV_per_atom": 0, "magnetic_order": "none"}, "notes_on_the_results": {"notes": ["Without the coupling, the valence edge at Γ has three levels within 266 meV. With it, the second pair of levels there lies 204 meV lower than the first, and the third 328 meV lower. The closest fit to one threefold level has a split-off energy of 150 meV. That doesn't count as a value, since without the coupling another level lies only 117 meV beyond them, and may be among those pairs.", "Without the coupling, the conduction edge isn't a threefold level that lies clear of the other bands, so it gets no split-off energy."]}, "run_times": {"this_property": ["r²SCAN+SOC single point with band energies (22 atoms, 32 k-points, with a search for the band edges over many further k-points): 21 s on 16 vCPUs (AMD EPYC)."]}}